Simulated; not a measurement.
{"material": "PtSe₂ on WTe₂", "family": "stacked monolayers of transition-metal dichalcogenides", "design": {"first": "WTe2", "second": "PtSe2"}, "what": "The band offsets of one monolayer on another. The barrier for an electron is the second sheet's conduction edge less the first's, and for a hole the first's valence edge less the second's. Where a sheet's two faces are of different elements, the one named last faces the other sheet. A polar sheet's free structure may be given either way up. No sheet's stability was tested. Structures are Cartesian, in Å.", "method": "Each free sheet is relaxed in r²SCAN+rVV10 within its structure type, after a rough relaxation in PBEsol. Its band edges against the vacuum are HSE06's, with r²SCAN's shift by spin–orbit coupling. A slightly strained common cell, relaxed in r²SCAN+rVV10, adds the dipole that joining makes. It stands for a twisted or incommensurate stack, on which the spacing and binding depend. The sheets' mixing of states and screening of each other are left out, as are excitons, and an alloy is one ordered cell. All is in VASP, without spin polarisation.", "check_against_measurements": {"summary": "Five measured barriers for electrons, all between dichalcogenides of Mo, W or Pt, were missed by 0.07 eV on average, and the difference between two that share a sheet by 0.13 eV, against 0.29 for predicting no change. Three are differences of excitons' energies that neglect their binding, so are probably too small (Baranowski 2017, Catanzaro 2023, Zhao 2024), one is converted from a valence offset (Li 2021, with Goryca 2019's gaps), and the only one from tunnelling spectra was missed by 0.26 eV (Zhang 2025). No polar sheet, no sheet of Zr, Hf or Pd, and no gap or binding energy was checked.", "properties": {"barrier for electrons": {"bar": "missed, with only five measured junctions and four independent changes, where it asks for six of each (their error in a change was 0.13 eV, against 0.29 for predicting none)", "least_change_taken_as_resolved": "0.3 eV"}}, "failed": {"barrier for holes": "an error in a change of 1.12 eV, against a bar of 0.35 and 1.07 for predicting no change, mostly through three doubtful measurements among nine"}}, "warnings": ["This is the prismatic form of WTe₂. The monolayer that is grown has the distorted 1T′ structure instead, with a far smaller gap (Tang et al., arXiv:1703.03151)."], "first": {"name": "WTe2", "formula": "WTe2", "structure_type": "trigonal prisms, like MoS₂", "edges_against_the_facing_vacuum_eV": {"r2SCAN": {"valence": -4.834, "conduction": -3.668}, "HSE06": {"valence": -4.999, "conduction": -3.532}, "HSE06_with_spin_orbit_shift": {"valence": -4.718, "conduction": -3.578}}, "edges_in_this_cell's_zone": ["K", "K"], "gap_eV": 1.139, "least_direct_gap_eV": 1.139, "vacuum_rise_from_far_to_facing_side_eV": -0.0, "before_relaxing": {"symbols": ["Te", "W", "Te"], "cell": [[3.6025, 0.0, 0.0], [-1.80125, 3.119857, 0.0], [0.0, 0.0, 17.598054]], "positions": [[-0.0, 2.079904, 7.0], [0.0, 0.0, 8.799027], [-0.0, 2.079904, 10.598054]]}, "relaxed": {"symbols": ["Te", "W", "Te"], "cell": [[3.541878, 0.0, 0.0], [-1.770939, 3.067357, 0.0], [0.0, 0.0, 17.598324]], "positions": [[-0.0, 2.044904, 7.0], [-0.0, 0.0, 8.799162], [-0.0, 2.044904, 10.598324]]}}, "second": {"name": "PtSe2", "formula": "PtSe2", "structure_type": "octahedra, like CdI₂", "edges_against_the_facing_vacuum_eV": {"r2SCAN": {"valence": -5.928, "conduction": -4.34}, "HSE06": {"valence": -6.099, "conduction": -4.167}, "HSE06_with_spin_orbit_shift": {"valence": -5.895, "conduction": -4.154}}, "edges_in_this_cell's_zone": ["Γ", "0.49 Å⁻¹ from Γ"], "gap_eV": 1.741, "least_direct_gap_eV": 2.075, "vacuum_rise_from_far_to_facing_side_eV": 0.0, "before_relaxing": {"symbols": ["Se", "Pt", "Se"], "cell": [[3.6608, 0.0, 0.0], [-1.8304, 3.170346, 0.0], [0.0, 0.0, 16.888908]], "positions": [[-0.0, 2.113564, 7.0], [0.0, 0.0, 8.444454], [1.8304, 1.056782, 9.888908]]}, "relaxed": {"symbols": ["Se", "Pt", "Se"], "cell": [[3.688999, 0.0, 0.0], [-1.844499, 3.194767, 0.0], [0.0, 0.0, 16.65252]], "positions": [[-0.0, 2.129845, 7.0], [-0.0, 0.0, 8.32626], [1.844499, 1.064922, 9.65252]]}}, "alignment": "type II, with electrons in PtSe₂ and holes in WTe₂, 0.75 eV apart", "barriers_from_first_into_second_eV": {"electron": -0.388, "hole": 0.99}, "stack": {"principal_strains": [[0.0003, 0.0003], [-0.0003, -0.0003]], "spacing_A": 3.661, "rigid_binding_meV_per_A2": 16.16, "rise_of_second_sheet_by_the_dipole_eV": 0.188, "before_relaxing": {"symbols": ["Te", "W", "Te", "Te", "W", "Te", "Te", "W", "Te", "Te", "W", "Te", "Te", "W", "Te", "Te", "W", "Te", "Te", "W", "Te", "Te", "W", "Te", "Te", "W", "Te", "Te", "W", "Te", "Te", "W", "Te", "Te", "W", "Te", "Te", "W", "Te", "Se", "Pt", "Se", "Se", "Pt", "Se", "Se", "Pt", "Se", "Se", "Pt", "Se", "Se", "Pt", "Se", "Se", "Pt", "Se", "Se", "Pt", "Se", "Se", "Pt", "Se", "Se", "Pt", "Se", "Se", "Pt", "Se", "Se", "Pt", "Se", "Se", "Pt", "Se"], "cell": [[12.774747, 0.0, 0.0], [6.387373, 11.063255, 0.0], [0.0, 0.0, 23.679844]], "positions": [[11.300737, 8.79387, 7.0], [9.826728, 10.212235, 8.799162], [11.300737, 8.79387, 10.598324], [14.740092, 7.94285, 7.0], [13.266083, 9.361216, 8.799162], [14.740092, 7.94285, 10.598324], [5.4047, 7.09183, 7.0], [16.705438, 8.510196, 8.799162], [5.4047, 7.09183, 10.598324], [8.844055, 6.240811, 7.0], [7.370046, 7.659176, 8.799162], [8.844055, 6.240811, 10.598324], [12.28341, 5.389791, 7.0], [10.809401, 6.808157, 8.799162], [12.28341, 5.389791, 10.598324], [2.948018, 4.538772, 7.0], [14.248756, 5.957137, 8.799162], [2.948018, 4.538772, 10.598324], [6.387373, 3.687752, 7.0], [4.913364, 5.106118, 8.799162], [6.387373, 3.687752, 10.598324], [9.826728, 2.836732, 7.0], [8.352719, 4.255098, 8.799162], [9.826728, 2.836732, 10.598324], [13.266083, 1.985713, 7.0], [11.792074, 3.404078, 8.799162], [13.266083, 1.985713, 10.598324], [3.930691, 1.134693, 7.0], [2.456682, 2.553059, 8.799162], [3.930691, 1.134693, 10.598324], [7.370046, 0.283674, 7.0], [5.896037, 1.702039, 8.799162], [7.370046, 0.283674, 10.598324], [17.196774, 10.495909, 7.0], [9.335392, 0.85102, 8.799162], [17.196774, 10.495909, 10.598324], [7.861382, 9.644889, 7.0], [0.0, 0.0, 8.799162], [7.861382, 9.644889, 10.598324], [15.213871, 7.545503, 16.679844], [16.278433, 9.389379, 15.353584], [14.14931, 9.389379, 14.027324], [12.020185, 5.701627, 16.679844], [13.084747, 7.545503, 15.353584], [10.955623, 7.545503, 14.027324], [12.020185, 2.013875, 16.679844], [13.084747, 3.857752, 15.353584], [10.955623, 3.857752, 14.027324], [8.826498, 7.545503, 16.679844], [9.89106, 9.389379, 15.353584], [7.761936, 9.389379, 14.027324], [8.826498, 3.857751, 16.679844], [9.89106, 5.701627, 15.353584], [7.761936, 5.701627, 14.027324], [8.826498, 0.17, 16.679844], [9.89106, 2.013876, 15.353584], [7.761936, 2.013876, 14.027324], [5.632811, 5.701627, 16.679844], [6.697373, 7.545503, 15.353584], [4.568249, 7.545503, 14.027324], [5.632811, 2.013875, 16.679844], [6.697373, 3.857752, 15.353584], [4.56825, 3.857752, 14.027324], [12.020184, 9.389379, 16.679844], [6.697374, 0.17, 15.353584], [4.56825, 0.17, 14.027324], [2.439124, 3.857751, 16.679844], [3.503686, 5.701627, 15.353584], [14.14931, 5.701627, 14.027324], [2.439125, 0.17, 16.679844], [3.503687, 2.013876, 15.353584], [1.374563, 2.013876, 14.027324], [5.632811, 9.389379, 16.679844], [0.31, 0.17, 15.353584], [10.955623, 0.17, 14.027324]]}, "relaxed": {"symbols": ["Te", "W", "Te", "Te", "W", "Te", "Te", "W", "Te", "Te", "W", "Te", "Te", "W", "Te", "Te", "W", "Te", "Te", "W", "Te", "Te", "W", "Te", "Te", "W", "Te", "Te", "W", "Te", "Te", "W", "Te", "Te", "W", "Te", "Te", "W", "Te", "Se", "Pt", "Se", "Se", "Pt", "Se", "Se", "Pt", "Se", "Se", "Pt", "Se", "Se", "Pt", "Se", "Se", "Pt", "Se", "Se", "Pt", "Se", "Se", "Pt", "Se", "Se", "Pt", "Se", "Se", "Pt", "Se", "Se", "Pt", "Se", "Se", "Pt", "Se"], "cell": [[12.774747, 0.0, 0.0], [6.387373, 11.063255, 0.0], [0.0, 0.0, 23.920447]], "positions": [[11.301312, 8.79427, 7.002334], [9.829359, 10.214581, 8.79936], [11.303148, 8.799102, 10.602308], [14.740029, 7.942503, 7.002732], [13.267495, 9.361111, 8.802676], [14.741692, 7.93831, 10.605292], [5.404574, 7.091288, 7.002084], [16.704965, 8.506233, 8.800067], [5.411006, 7.087983, 10.597523], [8.844881, 6.240341, 7.001976], [7.372483, 7.65793, 8.79846], [8.850922, 6.244794, 10.601218], [12.283468, 5.389692, 7.002963], [10.811923, 6.80929, 8.801503], [12.282747, 5.391325, 10.607038], [2.948037, 4.538818, 7.002622], [14.248422, 5.956628, 8.802519], [2.945378, 4.539099, 10.605804], [6.387772, 3.687496, 7.003145], [4.91299, 5.103597, 8.802523], [6.389351, 3.688499, 10.606594], [9.826754, 2.836802, 7.003376], [8.353432, 4.255733, 8.803705], [9.824694, 2.834345, 10.605359], [13.265639, 1.987019, 7.001151], [11.789346, 3.405933, 8.80205], [13.257478, 1.985253, 10.596064], [3.930979, 1.135129, 7.002764], [2.454365, 2.555033, 8.801533], [3.92654, 1.140439, 10.601022], [7.369869, 0.283837, 7.003006], [5.896972, 1.702521, 8.803952], [7.369164, 0.2813, 10.606354], [17.195321, 10.495271, 7.000956], [9.333767, 0.850235, 8.802662], [17.196131, 10.487616, 10.593906], [7.86239, 9.644699, 7.0], [-0.002124, 0.000503, 8.793177], [7.86261, 9.649151, 10.587597], [15.213019, 7.545939, 16.916624], [16.277159, 9.390283, 15.589593], [14.146697, 9.393268, 14.258366], [12.020019, 5.701765, 16.915189], [13.085235, 7.545541, 15.585835], [10.953912, 7.538921, 14.260041], [12.019521, 2.016102, 16.917858], [13.085533, 3.858828, 15.587221], [10.957085, 3.859162, 14.258723], [8.825286, 7.544304, 16.917822], [9.892655, 9.387225, 15.590557], [7.760586, 9.386363, 14.273926], [8.82479, 3.8578, 16.920161], [9.890032, 5.700691, 15.589231], [7.756411, 5.696976, 14.263091], [8.8266, 0.172138, 16.917842], [9.891084, 2.016838, 15.589884], [7.761672, 2.01586, 14.257445], [5.63171, 5.69957, 16.917771], [6.695629, 7.54416, 15.591407], [4.561732, 7.548579, 14.265065], [5.633941, 2.013711, 16.920447], [6.696637, 3.856593, 15.589832], [4.569961, 3.857267, 14.258195], [12.021758, 9.389208, 16.918227], [6.698008, 0.169669, 15.590294], [4.572551, 0.165726, 14.263616], [2.440014, 3.856821, 16.917962], [3.501843, 5.700759, 15.588824], [14.150181, 5.702799, 14.256848], [2.441217, 0.169686, 16.916857], [3.506286, 2.013723, 15.589921], [1.383233, 2.014746, 14.265882], [5.631872, 9.389493, 16.918214], [0.310024, 0.171231, 15.593058], [10.955539, 0.177462, 14.268845]]}}, "run_times": ["r²SCAN+rVV10 relaxation of a free sheet in VASP, on 9×9 k-points, 2 runs (3 atoms): 258 to 290 s each on 16 vCPUs (Intel Xeon).", "r²SCAN and HSE06 bands of a free sheet in VASP, on 18×18 k-points (3 atoms): 364 s on 16 vCPUs (AMD EPYC).", "r²SCAN bands of a free sheet with spin–orbit coupling in VASP, on 36×36 k-points (3 atoms): 452 s on 16 vCPUs (AMD EPYC).", "r²SCAN and HSE06 bands of a free sheet in VASP, on 12×12 k-points (3 atoms): 101 s on 16 vCPUs (AMD EPYC).", "r²SCAN bands of a free sheet with spin–orbit coupling in VASP, on 24×24 k-points (3 atoms): 111 s on 16 vCPUs (AMD EPYC).", "r²SCAN+rVV10 search for the stack's spacing in VASP, on 2×2 k-points (75 atoms): 1,729 s on 60 vCPUs (AMD EPYC).", "r²SCAN+rVV10 relaxation of the stack in VASP, on 2×2 k-points (75 atoms): 1,148 s on 60 vCPUs (AMD EPYC).", "r²SCAN+rVV10 energy and dipole of the stack in VASP, on 2×2 k-points (75 atoms): 4,744 s on 60 vCPUs (AMD EPYC).", "r²SCAN+rVV10 energy and dipole of the stack's lower sheet in VASP, on 2×2 k-points (39 atoms): 826 s on 60 vCPUs (AMD EPYC).", "r²SCAN+rVV10 energy and dipole of the stack's upper sheet in VASP, on 2×2 k-points (36 atoms): 302 s on 60 vCPUs (AMD EPYC)."]}